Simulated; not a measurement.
{"formula": "SrBi2O4", "space_group": "C2/m", "property": "point defect", "of": {"defect": "O vacancy", "site": ["O", "4i", 0.3267, 0, 0.5764]}, "method": {"name": "DD-RSH-CAM supercell at one k-point, with the atoms relaxed from where r²SCAN+rVV10 left them after a search in PBEsol, and corrected for its size, with r²SCAN+rVV10's changes of energy in a larger supercell of 140 atoms", "program": "VASP 6.6.1, with our DFT code for the band gap and the permittivities, and pydefect 0.10.1 for the correction", "known_error": "Seven anion vacancies' levels were 0.2 eV from measured ones on average; those tests had no larger supercell and no relaxation in the hybrid."}, "notes": ["An element's sites are numbered in the order in which the structure lists them.", "The remaining notes are on the crystal's structure and ground state.", "Without spin–orbit coupling, a wide gap in r²SCAN+rVV10 of an oxide of Bi is typically within about 10% of the measured edge of absorption.", "With spin–orbit coupling a gap in r²SCAN+rVV10 is usually too narrow, so it needn't be nearer the real one than the gap without."], "caution": "Some of these results are doubtful; see the notes after them.", "structure": {"cell": {"a": 19.22, "b": 4.328, "c": 5.991, "beta": 93.55}, "sites": [["Sr", "4i", 0.2349, 0, 0.2605], ["Bi", "4i", 0.101, 0, 0.8121], ["Bi", "4i", 0.4248, 0, 0.7258], ["O", "4i", 0.0914, 0, 0.1713], ["O", "4i", 0.2056, 0, 0.8501], ["O", "4i", 0.3267, 0, 0.5764], ["O", "4i", 0.4057, 0, 0.0739]], "relaxed_in": "r²SCAN+rVV10", "starting_structure": "a calculated one from the Materials Project"}, "values": {"host_band_gap_eV": 4.81, "stable_charges": null, "transition_levels": [{"charges": "+2/+1", "above_valence_band_eV": 2.78, "below_conduction_band_eV": 2.03}, {"charges": "+1/0", "above_valence_band_eV": 2.92, "below_conduction_band_eV": 1.89}, {"charges": "0/-2", "above_valence_band_eV": null, "below_conduction_band_eV": null}], "capture_of_a_carrier": {"charge_before": 1, "captures": "hole", "zero_phonon_line_eV": 2.78, "relaxation_energy_eV": 1.93, "mean_phonon_energy_meV": 29, "huang_rhys_factor": 66.6, "classical_barrier_to_nonradiative_capture_eV": 0.1, "emission_peak_if_radiative_eV": 0.86, "emission_width_at_300_K_eV": 0.78}}, "ground_state": {"method": "r²SCAN+rVV10", "program": "our DFT code", "energy_above_hull_meV_per_atom": 0, "magnetic_order": "none"}, "notes_on_the_results": {"notes": ["Charges from +2 to −2 were calculated, in a supercell of 56 atoms whose images lie 10.5 Å apart. There, at one mean-value k-point, away from Γ, VASP relaxed 30 defect structures with PBEsol, and then, with r²SCAN+rVV10, the best at each charge that the defect held. A relaxation stops, often at its first step in the second functional, once it is predicted to gain under 4 meV more in the first or 8 meV in the second, and that gain is counted. One that runs out of steps may have up to 50 meV left. The size correction (after Kumagai and Oba) uses a static permittivity of 9 to 26 by axis. Each of three sites of O had its own search through the charges. The numbers here are for the site O3, on which the defect costs least in r²SCAN+rVV10, to within 0.1 eV, in mid-gap. Of the four sites that O has, only three were calculated.", "VASP then relaxed the perfect cell and five of the defect's structures in DD-RSH-CAM, on the same lattice but without dispersion forces. The perfect cell's atoms moved by up to 0.12 Å, which gained 0.67 eV, and the defect's structures were given the same moves beforehand. The valence-band top is the perfect cell's highest level, moved by r²SCAN's step from its k-point to the true top. The gap of 4.81 eV is DD-RSH-CAM's by our DFT code on r²SCAN's structure, plus the 0.23 eV by which relaxing widened it at the cell's k-point. These values leave out spin–orbit coupling, which narrows the ground state's gap by 0.17 eV. DD-RSH-CAM's share of exact exchange falls from 100% at short range to 22% at long range, which is the inverse of the crystal's electronic permittivity, and is half way between at 0.4 Å.", "With r²SCAN+rVV10, VASP also relaxed the states that are stable or nearly so in a larger supercell, of 140 atoms whose images lie 14.5 Å apart, and corrected them likewise. That changed their energies by +0.15 eV at +2, +0.01 eV at +1, −0.03 eV at 0 and −0.19 eV at −2. DD-RSH-CAM wasn't run in that cell, and its energies at those charges are given the same changes. A still larger cell might move a level by up to as much again, either way.", "As the Fermi level rises through the gap, the defect's charge seems to go from +2 to +1, then 0, then −2. (+2/+1) lies 2.78 eV above the valence-band top and 2.03 eV below the conduction-band bottom. (+1/0) lies 2.92 eV above the valence-band top and 1.89 eV below the conduction-band bottom. (0/−2) isn't settled: at a charge of −1, its hole might trap itself in so polar a crystal, and no distortion that would trap it was calculated. Whatever that state's energy, the charges 0 and −2 cross 4.16 eV above the valence-band top and 0.65 eV below the conduction-band bottom. The charge of 0 may not be stable at all, since the state at a charge of −1 may lie lower.", "Counting from the valence-band top, the study from r²SCAN+rVV10's energies, in HSE06's gap of 3.7 eV, has (+2/+1) at 2.24 eV; (+1/0) at 2.25 eV. That puts (+2/+1) 1.49 eV and (+1/0) 1.48 eV below HSE06's conduction-band bottom.", "At a charge of +2, its nearest Bi (at first 1.99 Å away) moves about 0.5 Å outwards. At a charge of +1, with one unpaired electron and 74% of the atoms' spin on one Bi, its nearest Bi (at first 1.99 Å away) moves about 0.05 Å inwards. At a charge of 0, its nearest Bi (at first 1.99 Å away) moves about 0.15 Å inwards. At a charge of −2, its nearest Bi (at first 1.99 Å away) moves about 0.25 Å inwards.", "The defect's own relaxation in DD-RSH-CAM gained 0.19 eV at +2, 0.03 eV at +1, 0.06 eV at 0 and 0.68 eV at −2.", "At a charge of +1 the defect can capture a hole from the valence-band top, which frees 2.78 eV. The atoms then move, by 9.9 amu^½ Å in mass-weighted distance, and give 1.93 eV to phonons, so the emission peaks at 0.86 eV. Of that relaxation, 0.44 eV is the correction for the cell's size, mostly for the ions' polarisation beyond it. The motion and its forces are only those within the cell. By the forces that set off that motion, the phonons' mean energy is 29 meV, and so the Huang–Rhys factor is 67. That makes the band 0.56 eV wide at half its height in the cold, and 0.78 eV at 300 K. The two states' parabolas cross 0.10 eV up, which is the classical barrier to capture without light. Any error in DD-RSH-CAM's gap passes into these energies. Stiff modes rule the phonons' mean energy, so the Huang–Rhys factor is a lower bound. This hybrid's light wasn't checked against measurement.", "The levels on the other sites are only for information, and are from r²SCAN+rVV10's energies in the first supercell, counted from HSE06's valence-band top. On O2 it costs 0.18 eV more in mid-gap, and has (+2/+1) at 2.00 eV; (+1/0) at 2.18 eV. On O1 it costs 0.29 eV more in mid-gap, and has (+2/+1) at 2.17 eV; (+1/0) at 2.30 eV. Another site is within 0.1 eV of the cheapest somewhere in the gap, and its deepest level may differ from the reported site's by over 0.25 eV, so the real crystal may have both sites' levels.", "These further numbers aren't settled. A state at a charge of −1 isn't counted, since a carrier is held only weakly or loosely, and a distortion that wasn't calculated might trap it. If it is counted, then by DD-RSH-CAM's own states, at +2, +1, 0, −1 and −2, the metastable (−1/−2) lies 0.89 eV below the conduction-band bottom, and the uncounted state at a charge of −1 misses being stable by 0.24 eV. The energy of so spread an electron depends on the cell. At its one k-point, the perfect crystal's lowest empty level lies 0.07 eV above the conduction-band bottom, and the electron gains up to 0.39 eV by exchange with itself.", "The charge +1 is stable by only 0.07 eV, which is within this method's error, so it may not be stable at all. In our tests on nine oxides of Zn, Cd or main-group metals, DD-RSH-CAM's gap was always wider than the measured one, by 0.7 eV on average. So this gap may be too wide, and levels may lie nearer one edge or both than is given."]}, "run_times": {"this_property": ["Our DFT code, r²SCAN DFPT permittivity and Born charges with their ground state (14 atoms, 36 k-points, further k-points of its own for the field's response): 13 s on 16 vCPUs (AMD EPYC).", "Our DFT code, RPA@r²SCAN dielectric matrix at one q-point with its ground state (14 atoms, 6 k-points, 1,038 empty bands, 150 eV screening cutoff): 34 s on 16 vCPUs (AMD EPYC).", "Our DFT code, DD-RSH-CAM single point (14 atoms, 25 k-points): 50 s on 16 vCPUs (AMD EPYC).", "Our DFT code, DD-RSH-CAM's screened stand-in single point with band energies (14 atoms, 25 k-points, bands at 9 k-points): 61 s on 16 vCPUs (AMD EPYC).", "Our DFT code, r²SCAN single point, 2 runs (14 atoms): 7 s (36 k-points) and 18 s (160 k-points) on 4 vCPUs (AMD EPYC).", "Our DFT code, r²SCAN single point with band energies (14 atoms, 36 k-points, bands at 94 k-points): 7 s on 16 vCPUs (AMD EPYC).", "Our DFT code, r²SCAN single point with band energies, 3 runs (14 atoms): from 8 s (100 k-points, bands at 4 k-points) to 13 s (36 k-points, bands at 32 k-points) on 4 vCPUs (AMD EPYC), summing to 32 s.", "Our DFT code, HSE06 single point with band energies (14 atoms, 25 k-points, bands at 9 k-points): 52 s on 16 vCPUs (AMD EPYC).", "Our DFT code, r²SCAN DFPT Γ-point phonons, permittivity and Born charges with their ground state (14 atoms, 36 k-points, further k-points of its own for the field's response): 56 s on 4 vCPUs (AMD EPYC 9R45).", "pydefect, finite-size charge corrections, 41 runs: 2 to 4 s each on 4 vCPUs, summing to 1.9 min.", "Its runs, timed or not, include those on the perfect crystal, and the semilocal search for the defect's structures."]}}